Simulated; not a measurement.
{"formula": "Ca2AuSb", "space_group": "P4/mmm", "property": "Mössbauer parameters", "of": {"nucleus": "121Sb"}, "method": {"name": "r²SCAN+rVV10", "program": "dft", "known_error": "In our tests its isomer shifts missed 16 measured ones by 0.5 mm/s on average, and its quadrupole couplings missed 83 measured ones of various elements, three of them Sb's, by 10% in the median."}, "notes": ["The parameters are for atoms at rest. Velocities are for the γ ray of 37.13 keV. The coupling is eQVzz, for the ground level's tabulated quadrupole moment Q of −543 mb (Stone, IAEA, INDC(NDS)-0833, 2021).", "The isomer shift is against InSb, from the density at the nucleus by a straight line that is fitted to the measured shifts of 16 sites. In our tests that line put InSb itself at +0.47 mm/s, and not at zero. How well it ranks similar crystals hasn't been tested.", "Spin–orbit coupling is left out, which can move the gradients at and beside Au and Sb. In our tests it moved some heavy elements' by next to nothing, and Bi's in Bi₂Se₃ by over half."], "values": {"sites": {"Sb": {"isomer_shift_mm_per_s": 0.34, "quadrupole_coupling_mm_per_s": -2.69, "Vzz_1e21_V_per_m2": 6.14, "asymmetry": 0, "Vzz_axis": "along c"}}}, "structure": {"cell": {"a": 5.235, "c": 3.747}, "sites": [["Ca", "2e", 0, 0.5, 0.5], ["Au", "1a", 0, 0, 0], ["Sb", "1c", 0.5, 0.5, 0]], "relaxed_in": "r²SCAN+rVV10", "starting_structure": "a calculated one from the Alexandria database"}, "ground_state": {"method": "r²SCAN+rVV10", "program": "dft", "energy_above_hull_meV_per_atom": 117, "magnetic_order": "none"}, "notes_on_the_results": {"notes": ["By Löwdin's projections, Sb's valence shell holds 1.60 s and 4.04 p electrons, of which the p orbital along the axis of Vzz holds 1.26 electrons, and the two across it 1.39 each on average. These counts move charge from anions to cations, so they compare only between sites with like neighbours, and to about 0.03 electron. In our tests an imbalance of under 0.2 electron followed the gradient poorly. In a few test crystals an s electron was worth about −19 mm/s of shift, and a p electron +1.", "The remaining notes are on the crystal's structure and ground state.", "The crystal's relaxation began in space group P4mm with 4 atoms in the primitive cell, and ended within 0.03 Å of the higher symmetry of space group P4/mmm.", "Another structure of this formula, one from our own calculations in space group P2_1/m, lies 116 meV per atom below the crystal."]}, "run_times": {"this_property": ["r²SCAN+rVV10 single point with electric field gradients, 2 runs (4 atoms): 9 s (3,630 k-points) and 26 s (9,450 k-points) on 16 vCPUs (Intel Xeon).", "r²SCAN+rVV10 single point (4 atoms, 1,944 k-points): 41 s on 4 vCPUs (Intel Xeon).", "Together these used 12 vCPU-minutes."]}}